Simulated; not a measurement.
{"formula": "Co2Ni4Zn", "space_group": "C2/m", "property": "relaxed structure and formation energy", "method": {"name": "r²SCAN", "program": "dft", "known_error": "On magnetic metals in our tests, it missed measured formation enthalpies by 0.08 eV per atom and volumes by 2% on average. Its competing phases and elements may have used any of our builds. Put on one zero, their energies agreed within 0.13 meV per atom in nine of ten, but about one magnetic run in fifty ended in another state."}, "notes": ["A learned potential took the relaxation's first steps, and DFT finished it. No distortion of lower symmetry was looked for, except any that an order of spins or orbitals brings, so the crystal may be unstable against one.", "The hull is built from a list of measured and predicted phases of these elements, in the same method. Most of those were relaxed by a learned potential and then loosely by DFT, which in a few left the potential's cell as it was.", "In our tests the cohesive energies of 22 transition metals missed by 0.4 eV per atom on average, and a compound carries its elements' errors in proportion.", "The states at the Fermi level are averaged over about 0.1 eV.", "A label such as Ni1 counts that element's sites, in the structure's order.", "The formation energy is relative to ferromagnetic fcc Co (lower in r²SCAN than its usual form), ferromagnetic fcc Ni and hcp Zn.", "Our list of phases has no other structure of this formula, so none was compared.", "r²SCAN puts the magnetic metals Cr, Fe and Co too low in energy beside many of their compounds, so one that has been made can seem unstable, most of all where that element is among its competing phases. In our tests, the formation energies of CoSb, Co₂P, Zr₂Co, HfCo₂, FeGe, FeSi and Cr₃Si lay about 0.1 to 0.2 eV per atom above measured ones, but those of Pt's alloys with Cr or Fe (CrPt₃, FePt, FePt₃ and Fe₃Pt) lay about as far below.", "r²SCAN can give a metal moments that are too large, or that the real one lacks, and can choose the wrong order."], "values": {"formation_energy_eV_per_atom": -0.032, "energy_above_hull_meV_per_atom": 55, "cohesive_energy_eV_per_atom": 4.25, "band_gap_eV": 0.0, "states_at_fermi_level_per_eV_per_atom": 0.81, "unenhanced_sommerfeld_coefficient_mJ_per_K2_per_mol_of_atoms": 1.91, "density_g_per_cm3": 9.12, "volume_Å3_per_atom": 10.88, "magnetic_order": "ferromagnetic", "kind_of_order_is_decided_in_this_method": true, "net_moment_μB_per_formula_unit": 5.81, "dimensions_of_bonding": 3, "is_polar": false, "nearest_neighbours_Å": {"Co–Co": 2.4, "Co–Ni": 2.41, "Ni–Zn": 2.47}, "neighbours": {"Co": "3 Co (2 at 2.40 and 1 at 2.51 Å), 8 Ni at 2.41 to 2.52 Å and 1 Zn at 2.55 Å [cuboctahedron]", "Ni1": "3 Co (1 at 2.41 and 2 at 2.52 Å), 6 Ni at 2.47 to 2.54 Å and 3 Zn (2 at 2.47 and 1 at 2.50 Å) [cuboctahedron]", "Ni2": "5 Co (1 at 2.44, 2 at 2.46 and 2 at 2.51 Å), 5 Ni at 2.45 to 2.53 Å and 2 Zn at 2.53 Å [cuboctahedron]", "Zn": "10 Ni (4 at 2.47, 2 at 2.50 and 4 at 2.53 Å) and 2 Co at 2.55 Å [cuboctahedron]"}, "shortest_distances_of_other_pairs_Å": {"Zn–Zn": 3.53}, "lowest_mixture_of_other_formulas": [{"formula": "CoNi", "space_group": "Pmma", "share_of_atoms": 0.531, "formation_energy_eV_per_atom": -0.024, "structure_is_from": "our own calculations"}, {"formula": "NiZn", "space_group": "P4/mmm", "share_of_atoms": 0.286, "formation_energy_eV_per_atom": -0.254, "structure_is_from": "the Materials Project"}, {"formula": "CoNi8", "space_group": "I4/mmm", "share_of_atoms": 0.184, "formation_energy_eV_per_atom": -0.007, "structure_is_from": "Alexandria"}], "energy_above_that_mixture_meV_per_atom": 55}, "structure": {"cell": {"a": 7.769, "b": 3.526, "c": 5.633, "beta": 99.34}, "sites": [["Co", "4i", 0.1478, 0, 0.4379], ["Ni", "4i", 0.2864, 0, 0.8532], ["Ni", "4i", 0.427, 0, 0.2905], ["Zn", "2a", 0, 0, 0]], "relaxed_in": "r²SCAN", "before_relaxation": {"source": "a calculated one from the Alexandria database", "space_group": "C2/m", "cell": {"a": 7.911, "b": 3.546, "c": 5.666, "beta": 98.74}, "sites": [["Co", "4i", 0.147, 0, 0.4378], ["Ni", "4i", 0.2862, 0, 0.8518], ["Ni", "4i", 0.4268, 0, 0.2922], ["Zn", "2a", 0, 0, 0]]}}, "run_times": {"relaxation_and_ground_state": ["The learned potential PET-OMat, first guess at the structure, which DFT may not use (7 atoms): 10 s on 4 vCPUs (AMD EPYC).", "r²SCAN single point, 2 runs (7 atoms): 7 s (120 k-points, spin-polarised) and 11 s (588 k-points, light settings) on 4 vCPUs (AMD EPYC).", "r²SCAN single point, 20 runs (spin-polarised): from 9 s (7 atoms, 588 k-points, light settings) to 1.7 min (28 atoms, 392 k-points) on 16 vCPUs, summing to 7.8 min.", "r²SCAN relaxation, 5 runs (spin-polarised): from 20 s (7 atoms, 576 k-points, 6 steps) to 51 s (28 atoms, 144 k-points, 5 steps) on 16 vCPUs (AMD EPYC), summing to 2.6 min.", "r²SCAN single point with band energies, 2 runs (7 atoms, 1,280 k-points, bands at 399 k-points, spin-polarised): 27 to 28 s each on 16 vCPUs (AMD EPYC).", "Together these used 3.0 vCPU-hours."]}}